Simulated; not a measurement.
{"material": "amorphous Ge₄₁As₂₁Te₂₂Se₁₆", "nominal_atomic_percent": {"As": 21.0, "Ge": 41.0, "Se": 16.0, "Te": 22.0}, "how_its_cells_were_made": "A learned potential (a NEP) cooled 6 melts of about 100 atoms (starting temperature 1200 K) at 0.7 K/ps, under 0.3 GPa, and another, PET-MAD, annealed them. VASP, in r²SCAN+rVV10 without spin, then relaxed each glass's atoms and volume at 0 K. The melts were cooled under a load, which was chosen to bring six trial glasses near their measured densities. So fast a quench leaves more disorder than a real glass has, and the composition may really crystallise or unmix.", "cells": 6, "density": {"method": "The volume that VASP's r²SCAN+rVV10 gave after the learned potential's quench.", "known_error": "It was about 4% under the measured density in 32 chalcogenide glasses and films.", "g_per_cm3": 5.13}, "thermal_conductivity": {"method": "Calculated by the harmonic theory of Allen and Feldman, in r²SCAN+rVV10 without spin, by our plane-wave PAW DFT code. That relaxed each cell's atoms again at its volume, to 0.003 eV/Å, and found its force constants by perturbation theory, at 300 eV and Γ. They were interpolated to 4×4×4 wavevectors, with the long-ranged forces of the Born charges. Those forces are left out in cells 2, 3, 4 and 5, and the levels there are smeared by 0.05 eV. A mode's diffusivity sums its couplings to the others by the heat flux, and we gave that sum's delta function a Gaussian's standard deviation of 0.38 to 0.42 meV, which is four spacings of the lower half of the modes. The modes have Bose–Einstein statistics, and the structure is frozen at every temperature. Anharmonicity, the long free paths of sound waves, any electrons' heat and a film's interfaces are left out.", "known_error": "It usually reads low, and it failed its check on changes. For about 35 chalcogenide glasses and films at room temperature, it gave a median of about 0.75 of the measured value, and 0.6 to 1.15 for eight in ten. Most bulk selenides read about 0.7, as did Ge₂Sb₂Te₅, the best-measured film, while one laboratory's films and two Te-rich glasses mostly read high. It followed the changes among bulk Ge–Ga–Se glasses, but among like tellurides it did worse than assuming none. Other temperatures are unchecked, and many such glasses soften or crystallise below 600 K.", "numerical_tests": "In tests on about ten chalcogenide cells, another k-point moved the value at 300 K by up to 4%, and the recommended 500 eV by about 1% at most. Leaving out the Born charges' forces lowered it by 2 to 6%. VASP's force constants, with our own sum, gave 7% more in one cell. Twice the atoms moved GeSe₂'s by −1 ± 3%.", "at_300_k_w_per_m_k": 0.175, "its_standard_error_over_the_cells": 0.005, "by_cell_at_300_k_w_per_m_k": {"1": 0.165, "2": 0.195, "3": 0.178, "4": 0.179, "5": 0.166, "6": 0.169}, "thermal_diffusivity_at_300_k_mm2_per_s": 0.124, "by_temperature_w_per_m_k": {"100 K": 0.159, "150 K": 0.168, "200 K": 0.172, "250 K": 0.174, "300 K": 0.175, "400 K": 0.176, "500 K": 0.177, "600 K": 0.177}, "notes_on_the_results": {"cautions": ["Cell 5: Its response to a field was very uneven, or off by over 10% by the program's estimate, so it was run again without the field."]}}, "minimum_thermal_conductivity": {"method": "Cahill and Pohl's formula, for comparison, with the speeds of sound from Voigt's averages of VASP's r²SCAN+rVV10 elastic constants. For those a learned potential proposed how the ions follow a strain.", "known_error": "It reads high. For about 35 chalcogenides, the value at 300 K was a median 1.3 times the measured one, and 1.1 to 2.1 for eight in ten. Such cells' Young's moduli average about 14% under the measured ones, so the speeds are probably a little low.", "longitudinal_and_transverse_speeds_km_per_s": [2.78, 1.53], "at_300_k_w_per_m_k": 0.35, "at_high_temperature_w_per_m_k": 0.35}, "thermodynamics": {"method": "Our harmonic sums over the same r²SCAN+rVV10 modes of our DFT code, at constant volume.", "known_error": "They weren't checked against measurements. They leave out anharmonicity, expansion, the glass transition and the configurational entropy.", "heat_capacity_j_per_g_k": {"100 K": 0.207, "150 K": 0.244, "200 K": 0.262, "250 K": 0.271, "300 K": 0.276, "400 K": 0.282, "500 K": 0.284, "600 K": 0.286}, "vibrational_entropy_at_300_k_j_per_k_and_mole_of_atoms": 41.1, "zero_point_energy_mev_per_atom": 25.4}, "vibrations": {"method": "Our sums over the same harmonic r²SCAN+rVV10 modes and Allen–Feldman diffusivities of our DFT code, with the cells pooled. A participation ratio is 1 where all atoms share a mode's energy equally.", "known_error": "They weren't checked against measurements. In four cells of various glasses, VASP's wavenumbers agreed within about 5 cm⁻¹ (root mean square). So small a cell describes the lowest band poorly, and overstates a localised mode's participation ratio.", "columns": ["per cent of the modes", "their mean diffusivity in mm²/s", "per cent of the conductivity at 300 K", "their mean participation ratio at Γ", "per cent of the infrared intensity at Γ, by the Born charges of cells 1 and 6"], "by_wavenumber_per_cm": {"0 to 20": [1.3, 0.681, 7.7, 0.2, 0.2], "20 to 40": [7.1, 0.34, 20.3, 0.41, 3.4], "40 to 60": [11.1, 0.245, 23.0, 0.44, 3.2], "60 to 80": [12.3, 0.189, 19.5, 0.47, 6.1], "80 to 100": [10.5, 0.14, 12.2, 0.46, 7.1], "100 to 120": [7.4, 0.092, 5.6, 0.37, 7.7], "120 to 140": [4.9, 0.055, 2.2, 0.23, 4.5], "140 to 160": [5.9, 0.046, 2.2, 0.21, 10.9], "160 to 180": [6.6, 0.037, 2.0, 0.19, 11.2], "180 to 200": [6.2, 0.027, 1.3, 0.15, 10.2], "200 to 220": [6.7, 0.024, 1.2, 0.14, 7.9], "220 to 240": [7.5, 0.025, 1.4, 0.15, 12.4], "240 to 260": [6.6, 0.019, 1.0, 0.13, 8.4], "260 to 280": [4.5, 0.012, 0.4, 0.08, 5.0], "280 to 300": [1.4, 0.003, 0.0, 0.04, 1.9]}}, "run_times": ["r²SCAN+rVV10 relaxation, perturbation theory with a field and Allen–Feldman sums in our DFT code, 3 runs (98 to 102 atoms): 916 to 1,181 s each on 16 vCPUs (AMD EPYC).", "r²SCAN+rVV10 relaxation, perturbation theory and Allen–Feldman sums in our DFT code, 4 runs (98 to 102 atoms): 645 to 846 s each on 16 vCPUs (AMD EPYC)."]}